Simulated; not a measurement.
{"fragment": "N2H4", "formula": "H4N2", "covered_by": "acac*, 3 in the cell, or 1.6 a nm²", "abbreviations": {"acac": "acetylacetonate, C5H7O2"}, "face": "Ir(211)", "about": "Part of a network of reactions for the thermal atomic layer deposition of Ir on itself. The slab was cut from the crystal at rev-vdW-DF2's lattice (a = 3.859 Å), and is 8.5 Å thick, with its lowest 50% of atoms held. It has (111) terraces three atoms wide, between (100) steps. In rev-vdW-DF2's tests of this slab with Cl, CO and an adatom, a finer k-mesh than the energies' moved an energy of adsorption by up to 0.008 eV (0.4%), a wider cell (where the site was the same) by 0.009 eV (0.5%), and more held layers by 0.02 eV (1.2%), where the percentages are of those energies' mean size.", "method": "Plane-wave PAW DFT in our DFT code. rev-vdW-DF2 made the structures and vibrations, from starts that learned potentials proposed, and r²SCAN+rVV10, optB88-vdW and RPBE are single points on those structures. optB88-vdW is close kin to rev-vdW-DF2, so their agreement shows little. RPBE has no dispersion, so it binds large fragments too weakly, to the slab and to each other. A star marks what is adsorbed. Energies are electronic, with no zero-point energy unless they say so. PET-MAD ran with D3 dispersion. The slab is Ir120, with its lowest 60 atoms held, in a cell of 1.82 nm² by 27.5 Å, with a dipole correction. Its k-mesh is 2×2 shifted for structures and 2×2 shifted for energies, which are extrapolated from a Gaussian smearing of 0.2 eV. Each energy had a search for lower electronic states. rev-vdW-DF2's also tested for a magnet, and the other methods have spin only where it found one. In a bond or a structure the slab's atoms are marked (s) and the layer's (l), and z is from the slab's highest atom under the layer alone. Atoms count as bonded within 1.22 times the sum of their covalent radii plus 0.1 Å, and hollows of different stacking aren't told apart. Wavenumbers are with the slab held still, so by the reduced mass the stretch of a bond to one of its atoms is too low, by up to about half where that atom is much the lighter. The layer is held still too, so the stretch of a heavy atom's bond to one of its light atoms can be several times too low. The layer's copies are spectators, and whatever the equation names is added to them. Every structure has that same count, which stay whole on the slab but are arranged anew, and its energy is taken against the layer alone, as its own search arranged it, which needn't be the lowest way. What is added can squeeze the spectators into the rest of a small cell, which can cost more than on a wide face at this coverage. Only a metal atom that is added, bare or in a complex, may bond to spectators, and not if one of its ligands is their like. Any other bond to one counts as another species, and so as another step. Whether such a layer would form, or last at a process's temperature, isn't tested here.", "the_layer_alone_in_rev-vdW-DF2": {"copies_by_their_bonds": {"C to 1 Ir (×2); O to 1 Ir (×2)": 2, "C to 1 Ir (×3); O to 1 Ir (×2)": 1}}, "known_errors": ["Against 9 binding energies of H, O and small molecules on Ru, Rh and Ir, derived from measurements, the mean absolute error was 0.33 eV (29% of the mean size) in rev-vdW-DF2, 0.49 (43%) in r²SCAN+rVV10, 0.33 (29%) in optB88-vdW and 0.29 (25%) in RPBE. In rev-vdW-DF2, all of them were too strong. RPBE's error is mostly that of NH₃ and two alkanes, which it binds too weakly or not at all. In rev-vdW-DF2, 7 differences between them of over 0.2 eV (0.61 on average) were 25% off, and 100% had the right sign. So rev-vdW-DF2 missed our pass mark (0.2 eV and 25%, with differences under 50% off and 85% right in sign). Trends between faces are barely tested. No measured case had a halogen, a precursor or a large ligand, or was on Mo or a compound.", "That check is of clean faces. Among spectators only two values were checked, water's binding among O on Ru and CO's barrier to burning among O on Rh (with 0.44 of a layer, against the measured 0.5), and the mean absolute error was 0.18 eV (20% of the mean size) in rev-vdW-DF2, 0.33 (37%) in r²SCAN+rVV10, 0.18 (21%) in optB88-vdW and 0.27 (30%) in RPBE. These are too few for a pass.", "A lower arrangement may exist. A fragment that is no step's reactant has seldom had such a start.", "Of 161 random states and tops on covered faces, a search twice as long from another seed found one lower by over 0.1 eV for 29 (18%), by 1.12 eV at most, and only a higher one for 25. It found one for 1 of the 2 that had none.", "In 14 random cases with no spin in the narrower cells, VASP's r²SCAN+rVV10 gave the saddles' heights over their two ends within 0.008 eV of this program's on average (1.0% of their mean size), and 0.04 eV at worst."], "search": "The learned potential PET-MAD relaxed 66 starts, and then 32 changes to the lowest. Another learned potential relaxed the lowest again. DFT relaxed 5 of the proposed structures. The given state is from one that was taken from the path of a step.", "reaction": "N2H4(g) → N2H4*", "its_energy_eV": {"covered": {"rev-vdW-DF2": -2.14, "r²SCAN+rVV10": -2.3, "optB88-vdW": -2.13, "RPBE": -1.48, "range": "0.82 eV, 41% of their mean size (0.17 eV without RPBE)", "signs": "agree"}, "clean": {"rev-vdW-DF2": -2.08, "r²SCAN+rVV10": -2.34, "optB88-vdW": -2.02, "RPBE": -1.23}}, "rise_from_the_clean_face_eV": {"rev-vdW-DF2": -0.06, "r²SCAN+rVV10": 0.04, "optB88-vdW": -0.12, "RPBE": -0.25, "range": "0.29 eV, 247% of their mean size (0.16 eV without RPBE)", "signs": "differ"}, "in_rev-vdW-DF2": {"bonded": "N to 1 Ir (×2)", "bonded_on_the_clean_face": "N to 1 Ir (×2)", "bonds_to_the_slab_Å": {"N1–Ir(s)": [2.15], "N4–Ir(s)": [2.14]}, "own_bonds_Å": {"N1–H2": 1.03, "N1–H3": 1.05, "N1–N4": 1.48, "N4–H5": 1.03, "N4–H6": 1.04}, "bader_charge_e": 0.35, "bader_charges_e": {"N1": -0.68, "H2": 0.39, "H3": 0.47, "N4": -0.67, "H5": 0.4, "H6": 0.44}, "work_function_eV": {"the_layer_alone": 4.23, "with_it": 3.74}, "wavenumbers_cm-1": "110 174 196 364 445 564 641 851 1102 1123 1234 1359 1548 1571 2961 3219 3351 3387", "to_the_nearest_spectators_Å": ["H3–O(l) 1.86", "N1–O(l) 3.82", "H6–H(l) 4.24"], "structure_Å": "N1 0.00 0.00 1.80; H2 -0.60 -0.30 2.58; H3 1.01 -0.20 2.02; N4 -0.11 1.47 1.67; H5 -0.39 1.90 2.56; H6 0.83 1.80 1.42; Ir(s) -0.78 -0.79 -0.04; Ir(s) -1.35 1.87 -0.04; O(l) 2.73 0.41 2.35; O(l) -0.30 -3.80 2.06; H(l) 3.40 5.06 2.30"}, "notes": ["Some of the clean face's values are from a cell of another width."], "run_times": ["a search for a fragment's layers with the learned potential PET-MAD (260 atoms): 10,130 s on 16 vCPUs (AMD EPYC).", "anneals by molecular dynamics, and relaxations with a learned potential, and not DFT (162 atoms): 131 s on one shared H100.", "relaxations with a learned potential, and not DFT, 2 runs (162 to 168 atoms): 2 s each on one shared H100.", "rev-vdW-DF2 relaxation of a slab in our DFT code, 10 runs (162 to 168 atoms): 206 to 3,205 s each on 16 vCPUs (AMD EPYC, Intel Xeon).", "rev-vdW-DF2 single point on a slab in our DFT code, with a search for lower electronic states, 4 runs (162 to 168 atoms): 196 to 1,807 s each on 16 vCPUs (AMD EPYC, Intel Xeon).", "a search for a fragment's poses with the learned potential PET-MAD (126 atoms): 364 s on 16 vCPUs (AMD EPYC).", "a search for a fragment's poses among spectators with the learned potential PET-MAD (168 atoms): 890 s on 16 vCPUs (AMD EPYC).", "r²SCAN+rVV10 single point on a slab in our DFT code, with a search for lower electronic states, 2 runs (162 to 168 atoms): 373 to 448 s each on 16 vCPUs (AMD EPYC).", "optB88-vdW single point on a slab in our DFT code, with a search for lower electronic states, 2 runs (162 to 168 atoms): 156 to 160 s each on 16 vCPUs (AMD EPYC).", "RPBE single point on a slab in our DFT code, with a search for lower electronic states, 2 runs (162 to 168 atoms): 88 to 126 s each on 16 vCPUs (AMD EPYC).", "rev-vdW-DF2 force constants of an adsorbate by finite differences in our DFT code (168 atoms): 1,476 s on 16 vCPUs (AMD EPYC)."]}